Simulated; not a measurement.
{"film": "amorphous InGaZnO₄", "defect": "an oxygen vacancy", "method": "Plane-wave PAW DFT in VASP 6.6.1, with the potentials In_d, Ga_d_GW, Zn, O and H, at 450 eV, in a periodic amorphous cell of about 72 metal atoms, made self-consistent at the one k-point (¼, ¼, ¼). Each run begins with a rough one in PBEsol, which in a charged cell gives a BRMIX warning, as it starts from neutral atoms. Every run is a single point at a structure that r²SCAN relaxed in our DFT code, in a cell that a learned potential had quenched. A defect's structure is a minimum from a search about one site. It needn't be the lowest there, nor its charge the stable one. The cell has one defect for about 100 O, and a uniform background cancels any charge. Its O are matched to the perfect film's by the least movement, which also names any vacant site, and a distance from the defect is from the nearest of that site and its H. r²SCAN and LAK are meta-GGAs, and HSE06 is a screened hybrid. A shift is a core electron's binding energy, as XPS sees it, less its element's mean in the perfect cell. An initial-state shift has no hole, and is that of the depth of r²SCAN's 1s level, for the metals too. A shift with the hole comes from the cost in total energy of taking an electron from one atom's O 1s, In 3d, Ga 2p or Zn 2p shell and out of the cell, while the valence electrons relax, without spin, and the atoms and the other core electrons are held. That cost less the 1s level's depth is set against its mean over eight O, or two atoms of that metal, drawn at random from the perfect cell, and the difference is added to the initial-state shift. A defect's cell is aligned with the perfect one on the levels of the half of the atoms that lie furthest from the defect. The atoms described are any hydroxyl's O, the nearest metal to any H on metal and, where electrons are trapped, the nearby metal or pair of metals whose spheres gain most s electrons in r²SCAN. Beside an H, those must also match the metals that hold the electrons in our DFT code. If that leaves no O or no metal, the most changed one is added, which is that within 4 Å whose 1s level the defect moves most, up or down. In, Ga and Zn count as bonded to O within 2.65, 2.35 and 2.5 Å, and to H within 2.45, 2.2 and 2.25, and H to O within 1.3.", "film's_making": "The film is modelled by 8 cubic, periodic and stoichiometric cells of 168 atoms, with no surface and no hydrogen of their own. A learned potential cooled each from a melt, at 10 K/ps from 1,900 to 700 K, at no pressure. r²SCAN relaxed the cells to zero pressure, though a cube keeps a shear stress of about 1 GPa, and aged them: it put a vacancy (neutral, and +2) or a proton at each O, or a hydride beside each metal atom, relaxed, undid that and relaxed again, and kept any form that was over 0.04 eV lower with no O–O or metal–metal bond. A wider search can still find lower ones. A sputtered or ALD film isn't made so, and its structure may differ.", "known_errors": "An initial-state shift can have the wrong sign beside a defect: in our first 450 or so defects, r²SCAN's hole added 0.4 to 1.0 eV at a hydroxyl, and took 0.3 to 1.0 eV from a metal with trapped electrons, 0.2 ± 0.1 from a hydride's metal and 0.1 ± 0.2 from an O beside a vacancy. Beside a charged defect that was alone, with no free carriers, the shifts would be roughly 0.2 eV higher for each positive charge and lower for each negative one, which can be 100% of them, and that isn't added. The few drawn atoms leave the zero of the shifts with a hole unsure by about 0.04 eV, or 8% of a shift of 0.5 eV. In five defects' cells, a cutoff of 600 eV or four k-points moved r²SCAN's shifts by at most 0.01 eV, or 2% of their mean size. Between gases, such shifts were within about 5% of those of PySCF with all electrons, though each metal had only two or three gases. No larger cell was tried, and no second code has repeated a film.", "lab_check": "Against hydroxyls' measured O 1s shifts in eight crystalline hydroxides and oxyhydroxides, r²SCAN's were 14% (0.16 eV) off on average, mostly too small, which passes our bar of 25%. LAK's and HSE06's were 12% off. In amorphous InGaZnO₄, ZnGa₂O₄ and ZnAl₂O₄, seven separations of O 1s from a metal's line, less the same in that metal's own oxide, were 92% (0.23 eV) off in r²SCAN, which misses that bar, though the sources themselves scatter by 0.1 to 0.3 eV. The shifts of metal–metal bonds in GaSe and InSe had the right sign and were 33% too small, but are too few for a test. No shift at a vacancy or a hydride was checked.", "series": "XPS shifts: oxygen vacancies in amorphous InGaZnO₄", "cell": {"name": "cell 3, site 119", "atoms_with_no_defect": "In24 Ga24 Zn24 O96", "side_Å": 12.92, "film's_density_g/cm³": 5.84}, "charge": "+2", "metals_about_the_vacant_site_in_the_perfect_film": "In2Zn2", "atoms_within_4_Å_of_the_defect_or_described_below,_by_their_numbers_in_this_cell,_xyz_in_Å": "the vacant site: 0.00 0.00 0.00; O 131: 0.95 -1.54 0.70; Zn 71: 0.71 1.46 -1.19; O 149: -0.85 2.01 0.25; In 14: -0.77 -1.98 -0.57; In 11: 0.43 -0.35 2.42; O 161: -2.40 -0.54 -0.68; Zn 56: -2.33 0.83 0.78; O 139: 2.42 0.12 -1.15; O 155: -0.50 0.81 -2.58; O 119: -1.69 -0.40 2.27; O 163: 1.68 1.26 2.25; Ga 28: 0.35 2.65 1.64; Zn 60: 2.60 -1.75 -0.39; Zn 66: 2.82 1.37 0.46; O 115: 1.60 2.80 0.14; O 117: -0.04 -2.09 -2.50; Ga 26: -2.28 0.34 -2.36; O 74: -1.23 -3.06 1.21; O 111: -0.86 2.02 3.06", "about_this_form": ["The film doesn't go back once this defect is undone, so its changes include a lasting rearrangement."], "atoms": [{"line": "O 1s of atom 131", "is": "the most changed O within 4 Å", "neighbours_(and_how_many_O_each_metal_has)": "Zn at 1.99 Å (4 O), In at 2.15 Å (4 O), In at 2.18 Å (5 O), In at 2.34 Å (6 O)", "from_the_defect_Å": 1.94, "in_the_perfect_film": "Zn at 1.89 Å (4 O), In at 2.14 Å (6 O), Zn at 2.20 Å (5 O), In at 2.21 Å (6 O)", "moved_from_there_Å": 1.37, "initial-state_shift_in_r²SCAN_eV": 0.63, "of_which_the_change_from_the_perfect_film_eV": 1.14, "shift_with_the_hole_eV": {"r²SCAN": 0.32, "LAK": 0.34, "HSE06": 0.35}}, {"line": "In 3d of atom 11", "is": "the most changed metal within 4 Å", "neighbours": "O at 2.04, 2.04, 2.12 and 2.15 Å; nearest metal Ga at 2.94 Å", "from_the_defect_Å": 2.48, "in_the_perfect_film": "O at 2.11, 2.13, 2.15, 2.21, 2.29 and 2.32 Å; nearest metal In at 2.95 Å", "moved_from_there_Å": 0.53, "initial-state_shift_in_r²SCAN_eV": 0.92, "of_which_the_change_from_the_perfect_film_eV": 0.83, "shift_with_the_hole_eV": {"r²SCAN": 0.84, "LAK": 0.89, "HSE06": 0.9}}], "other_atoms_within_4_Å": {"columns": "the atom (and its neighbours), its distance from the defect in Å, its initial-state shift in r²SCAN, and the change in that from the perfect film, in eV", "rows": ["Zn 71 (5 O) 2.01 0.43 0.35", "O 149 (GaZn3, was GaZn2) 2.20 0.61 0.88", "In 14 (5 O) 2.20 0.41 0.44", "O 161 (InGaZn2) 2.55 0.98 0.31", "Zn 56 (4 O, was 5 O) 2.59 0.29 0.42", "O 139 (GaZn3) 2.68 0.71 0.25", "O 155 (InGaZn2) 2.75 0.28 0.13", "O 119 (In2GaZn) 2.86 0.99 0.51", "O 163 (InGaZn2) 3.08 1.02 0.23", "Ga 28 (5 O, was 4 O) 3.14 0.41 0.10", "Zn 60 (4 O) 3.15 0.19 0.41", "Zn 66 (4 O) 3.17 0.50 0.15", "O 115 (InGaZn2) 3.23 0.14 0.13", "O 117 (InGaZn) 3.26 0.00 0.02", "Ga 26 (4 O) 3.30 0.04 0.14", "O 74 (In3Zn, was In4) 3.52 -0.17 -0.17", "O 111 (InGa2) 3.76 -0.18 -0.40"]}, "initial-state_shifts_in_r²SCAN_of_the_cell's_95_O": {"mean_change_from_the_perfect_film_of_the_11_within_4_Å_eV": 0.27, "greatest_eV": {"here": 1.09, "at_the_same_sites_in_the_perfect_film": 1.0}, "number_over_+0.8_eV": {"here": 6, "at_the_same_sites_in_the_perfect_film": 2}}, "rough_addition_to_the_shifts_beside_the_defect_if_it_were_alone,_with_no_background_or_free_carriers,_as_a_point_charge_in_the_film's_calculated_static_permittivity_eV": 0.4, "mean_seconds_for_one_hole_on_16_vCPUs,_with_the_last_two_starting_from_r²SCAN's_orbitals": {"the start in PBEsol": 394, "r²SCAN": 526, "LAK": 584, "HSE06": 3542}, "run_times": ["r²SCAN ground state, with core levels and field gradients, in VASP, 2 runs (167 to 168 atoms): 440 to 930 s each on 16 vCPUs (AMD EPYC).", "single points with a core hole in r²SCAN, then LAK, then HSE06, in VASP, 2 runs (167 atoms): 5,022 to 5,072 s each on 16 vCPUs (AMD EPYC).", "LAK ground state, with core levels and field gradients, in VASP (167 atoms): 816 s on 16 vCPUs (AMD EPYC).", "HSE06 ground state, with core levels and field gradients, in VASP (167 atoms): 3,281 s on 16 vCPUs (Intel Xeon)."]}